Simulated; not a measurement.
{"formula": "VMo2Al", "space_group": "P4_2/mmc", "property": "electric field gradients and quadrupole couplings", "method": {"name": "r²SCAN", "program": "dft", "known_error": "In our tests on 74 crystals, 83 quadrupole couplings of various elements lay typically 10% from the measured ones, and within 25% four times in five, though small ones can be far off."}, "notes": ["The gradients are for atoms at rest. Vzz is the tensor's principal value of largest size. A coupling is the size of eQVzz/h, for the isotope's tabulated quadrupole moment Q (Stone, IAEA, INDC(NDS)-0833, 2021)."], "caution": "Some of these results are doubtful; see the notes after them.", "values": {"sites": {"V": {"Vzz_1e21_V_per_m2": 3.5, "asymmetry": 0.0, "isotope": "51V", "quadrupole_coupling_size_MHz": 4.4, "highest_NQR_line_MHz": 0.944}, "Mo": {"Vzz_1e21_V_per_m2": 12.2, "asymmetry": 0.18, "isotope": "95Mo", "quadrupole_coupling_size_MHz": 6.49, "highest_NQR_line_MHz": 1.93}, "Al": {"Vzz_1e21_V_per_m2": 0.45, "asymmetry": 0.6, "Vzz_axis": "at right angles to c", "isotope": "27Al", "quadrupole_coupling_size_MHz": 1.59, "highest_NQR_line_MHz": 0.448}}}, "structure": {"cell": {"a": 4.924, "c": 4.846}, "sites": [["V", "2e", 0, 0, 0.25], ["Mo", "4k", 0.2482, 0.5, 0.5], ["Al", "2c", 0, 0.5, 0]], "relaxed_in": "r²SCAN", "starting_structure": "a calculated one from the Open Quantum Materials Database"}, "ground_state": {"method": "r²SCAN", "program": "dft", "energy_above_hull_meV_per_atom": 25, "magnetic_order": "none"}, "notes_on_the_results": {"notes": ["By Löwdin's projections, Al's p orbital along the axis of Vzz holds 0.85 electrons, and the two across it 0.84 each on average. These counts move charge from anions to cations, so they compare only between sites with like neighbours, and to about 0.03 electron. In our tests an imbalance of under 0.2 electron followed the gradient poorly.", "At V and Mo, a coarser mesh of k-points may change the gradient by up to a quarter, or by 0.04 × 10²¹ V/m² where it is small.", "The remaining notes are on the crystal's structure and ground state.", "Another structure of this formula, one from OQMD in space group Ama2, lies 19 meV per atom below the crystal."]}, "run_times": {"this_property": ["r²SCAN single point with electric field gradients (8 atoms, 3,380 k-points): 11 s on 16 vCPUs (AMD EPYC).", "r²SCAN single point with electric field gradients (8 atoms, 1,458 k-points): 20 s on 4 vCPUs (Intel Xeon).", "r²SCAN single point (8 atoms, 686 k-points): 18 s on 4 vCPUs (Intel Xeon).", "Together these used 5.5 vCPU-minutes."]}}